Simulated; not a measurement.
{"formula": "Pt2AgSn", "space_group": "P4/mmm", "property": "Mössbauer parameters", "of": {"nucleus": "119Sn"}, "method": {"name": "r²SCAN", "program": "dft", "known_error": "In our tests its isomer shifts missed 27 measured ones by 0.12 mm/s on average, and its splittings were typically a quarter off, and too large for tin(II)."}, "notes": ["The parameters are for atoms at rest. Velocities are for the γ ray of 23.87 keV. The splitting has the sign of eQVzz, for the excited level's tabulated quadrupole moment Q of −132 mb (Stone, IAEA, INDC(NDS)-0833, 2021).", "The isomer shift is against CaSnO₃ or SnO₂, from the density at the nucleus by a straight line that is fitted to the measured shifts of 27 sites. How well it ranks similar crystals hasn't been tested.", "Spin–orbit coupling is left out, which can move the gradients at and beside Pt and Sn. In our tests it moved some heavy elements' by next to nothing, and Bi's in Bi₂Se₃ by over half."], "structure": {"cell": {"a": 4.132, "c": 3.951}, "sites": [["Pt", "2e", 0, 0.5, 0.5], ["Ag", "1a", 0, 0, 0], ["Sn", "1c", 0.5, 0.5, 0]], "relaxed_in": "r²SCAN", "starting_structure": "a calculated one from the Alexandria database"}, "values": {"sites": {"Sn": {"isomer_shift_mm_per_s": 1.51, "quadrupole_splitting_mm_per_s": 0.44, "Vzz_1e21_V_per_m2": -5.32, "asymmetry": 0, "Vzz_axis": "along c"}}}, "ground_state": {"method": "r²SCAN", "program": "dft", "energy_above_hull_meV_per_atom": 100, "magnetic_order": "none"}, "notes_on_the_results": {"notes": ["By Löwdin's projections, Sn's valence shell holds 1.48 s and 2.75 p electrons, of which the p orbital along the axis of Vzz holds 0.94 electrons, and the two across it 0.91 each on average. These counts move charge from anions to cations, so they compare only between sites with like neighbours, and to about 0.03 electron. In our tests an imbalance of under 0.2 electron followed the gradient poorly. In a few test crystals an s electron was worth about +3.6 mm/s of shift, and a p electron −0.4."]}, "run_times": {"this_property": ["r²SCAN single point with electric field gradients (4 atoms, 14,440 k-points): 23 s on 16 vCPUs (Intel Xeon).", "r²SCAN single point with electric field gradients (4 atoms, 5,488 k-points): 31 s on 4 vCPUs (Intel Xeon).", "r²SCAN single point (4 atoms, 3,168 k-points): 34 s on 4 vCPUs (Intel Xeon).", "Together these used 10 vCPU-minutes."]}}